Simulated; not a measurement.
{"formula": "Y3BiO6", "space_group": "Cmc2_1", "property": "dielectric response", "method": {"name": "r²SCAN perturbation theory, at 0 K", "program": "dft", "known_error": "In our tests of r²SCAN on salts of Pb or Bi, without spin–orbit coupling, no electronic permittivity under 10 was compared with a measurement."}, "notes": ["r²SCAN can greatly overstate the polar distortion of a salt of Pb or Bi, and the frequencies and the static permittivity may then be well off.", "The indices and the reflectance, at normal incidence, hold well below the gap and above the vibrations, and the polarisability is by Clausius and Mossotti's relation. A single permittivity is a mean over directions, and the single index and the reflectance follow from the mean electronic permittivity. The principal indices are listed lowest first, and the birefringence is their spread.", "Tensors have x along a and y in the plane of a and b, and a Born tensor is that of the atom at its site's listed position, with a row for each direction of the field. An element's sites are numbered in the structure's order.", "The listed frequencies are harmonic, at Γ and transverse, with each degenerate set given once, and a negative one is imaginary. Stability away from Γ wasn't calculated.", "The remaining notes are on the crystal's structure and ground state.", "With spin–orbit coupling a gap in r²SCAN is usually too narrow, so it needn't be nearer the real one than the gap without."], "structure": {"cell": {"a": 8.876, "b": 11.233, "c": 5.795}, "sites": [["Y", "4a", 0, 0.0999, 0], ["Y", "8b", 0.1956, 0.3942, 0.0501], ["Bi", "4a", 0, 0.3213, 0.5672], ["O", "4a", 0, 0.2788, 0.165], ["O", "4a", 0, 0.4783, 0.8132], ["O", "8b", 0.1629, 0.0196, 0.2705], ["O", "8b", 0.1678, 0.2321, 0.7713]], "relaxed_in": "r²SCAN", "starting_structure": "a calculated one from the Alexandria database"}, "values": {"static_permittivity": null, "electronic_permittivity": 4.76, "ionic_permittivity": null, "refractive_index": 2.18, "principal_refractive_indices": [2.114, 2.184, 2.244], "birefringence": 0.13, "reflectance_below_the_gap": 0.138, "electronic_polarisability_Å3_per_formula_unit": 19.2, "static_permittivity_tensor": null, "electronic_permittivity_tensor": [[4.47, 0, 0], [0, 4.77, 0], [0, 0, 5.04]], "born_charges_e": [{"site": "Y1", "mean": 3.81, "tensor": [[3.33, 0, 0], [0, 4.24, -0.12], [0, 0.11, 3.86]]}, {"site": "Y2", "mean": 3.78, "tensor": [[3.97, 0.27, 0.4], [0.04, 3.63, -0.34], [0, -0.16, 3.72]]}, {"site": "Bi", "mean": 3.81, "tensor": [[2.76, 0, 0], [0, 3.34, -0.12], [0, -0.13, 5.33]]}, {"site": "O1", "mean": -2.64, "tensor": [[-2.03, 0, 0], [0, -2.46, -0.63], [0, -0.33, -3.44]]}, {"site": "O2", "mean": -2.65, "tensor": [[-1.87, 0, 0], [0, -3.05, -0.78], [0, -0.85, -3.02]]}, {"site": "O3", "mean": -2.5, "tensor": [[-2.54, -0.08, -0.19], [0, -2.31, -0.06], [-0.08, -0.14, -2.66]]}, {"site": "O4", "mean": -2.44, "tensor": [[-2.53, 0.76, -0.42], [1.0, -2.36, 0.21], [-0.27, 0.11, -2.43]]}], "infrared_active_frequencies_cm-1": [64, 72, 95, 115, 115, 137, 142, 154, 156, 161, 175, 188, 199, 219, 223, 231, 246, 247, 267, 269, 280, 283, 293, 294, 317, 323, 330, 350, 360, 365, 377, 401, 402, 414, 414, 421, 452, 468, 494, 503, 532, 553, 554, 575], "permittivity_that_each_adds": null, "other_optical_frequencies_cm-1": [-67, 109, 128, 170, 174, 235, 277, 304, 344, 359, 404, 473, 542], "highest_polar_longitudinal_frequency_cm-1": 609}, "ground_state": {"method": "r²SCAN", "program": "dft", "energy_above_hull_meV_per_atom": 96, "magnetic_order": "none"}, "notes_on_the_results": {"notes": ["The static permittivity is too unsure to count as a result. A vibration at Γ is imaginary, at 67i cm⁻¹, so in r²SCAN the crystal would distort, unless zero-point motion or heat holds it. The ions' response holds only at a minimum. Moving the atoms along the vibration at 67i cm⁻¹ would lower the space group to P2_1. As calculated, the static permittivity would be 16.4 along a, 16.3 along b and 30.4 along c, with a mean of 21.0.", "The lowest optical vibration's kinetic energy is 75% Bi and 18% O, and the highest one's 98% O.", "By site, the lowest vibration's kinetic energy is 75% Bi and 14% O4.", "The remaining notes are on the crystal's structure and ground state.", "Without spin–orbit coupling, a wide gap in r²SCAN of an oxide of Bi is typically within about 10% of the measured edge of absorption."]}, "run_times": {"this_property": ["r²SCAN DFPT Γ-point phonons, permittivity and Born charges with their ground state (20 atoms, 54 k-points, further k-points of its own for the field's response): 65 s on 16 vCPUs (AMD EPYC)."]}}